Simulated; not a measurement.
{"film": "amorphous InGaZnO₄ (cooled at 270 K/ps)", "defect": "one added H", "method": "Plane-wave PAW DFT in VASP 6.6.1, with the potentials In_d, Ga_d_GW, Zn, O and H, at 450 eV, in a periodic amorphous cell of about 72 metal atoms, made self-consistent at the one k-point (¼, ¼, ¼). Each run begins with a rough one in PBEsol, which in a charged cell gives a BRMIX warning, as it starts from neutral atoms. Every run is a single point at a structure that r²SCAN relaxed in our DFT code, in a cell that a learned potential had quenched. A defect's structure is a minimum from a search about one site. It needn't be the lowest there, nor its charge the stable one. The cell has one defect for about 100 O, and a uniform background cancels any charge. Its O are matched to the perfect film's by the least movement, which also names any vacant site, and a distance from the defect is from the nearest of that site and its H. r²SCAN and LAK are meta-GGAs, and HSE06 is a screened hybrid. A quadrupole coupling, as NMR sees it, is C_Q = eQV_zz/h, where V_zz is the largest principal value in size of the electric field gradient at the nucleus, with the atoms at rest and no spin. η is that tensor's asymmetry, from 0 to 1, and near 1 the sign of C_Q means little. Q is 2.85783 for ²H, −25.58 for ¹⁷O, 772 for ¹¹⁵In, 107 for ⁷¹Ga and 122 for ⁶⁷Zn, in mb (Pyykkö, Mol. Phys. 116, 1328, 2018), the last good to 8%. The cores are frozen, so their polarisation is left out. The atoms described are any H, any hydroxyl's O, the nearest metal to any H on metal and, where electrons are trapped, the nearby metal or pair of metals whose spheres gain most s electrons in r²SCAN. Beside an H, those must also match the metals that hold the electrons in our DFT code. If that leaves no O or no metal, the most changed one is added, which is that within 4 Å whose 1s level the defect moves most, up or down. In, Ga and Zn count as bonded to O within 2.65, 2.35 and 2.5 Å, and to H within 2.45, 2.2 and 2.25, and H to O within 1.3.", "film's_making": "The film is modelled by 8 cubic, periodic and stoichiometric cells of 168 atoms, with no surface and no hydrogen of their own. A learned potential cooled each from a melt, at 270 K/ps from 1,900 to 700 K, at no pressure. r²SCAN relaxed the cells to zero pressure, though a cube keeps a shear stress of about 1 GPa, and aged them: it put a vacancy (neutral, and +2) or a proton at each O, or a hydride beside each metal atom, relaxed, undid that and relaxed again, and kept any form that was over 0.04 eV lower with no O–O or metal–metal bond. A wider search can still find lower ones. A sputtered or ALD film isn't made so, and its structure may differ.", "known_errors": "Against PySCF's r²SCAN with all electrons in 11 small molecules, the gradients at In, Ga and Zn were on average 10 to 12% too small with the usual potentials, and 2 to 4% with semicore ones, which free the next s and p shells. With either they were about 4% too small at O, and 3% too large at H. In four cells of amorphous InGaZnO₄, semicore potentials raised In's by 10%, Ga's by 9% and Zn's by 4%. No value here is corrected for that. In five defects' cells with the usual potentials, a cutoff of 600 eV or four k-points moved an element's in r²SCAN by under 1% on average. No larger cell was tried, and no second code has repeated a film.", "lab_check": "Against seven measured couplings of Zn, Ga and O in crystalline oxides and hydroxides, r²SCAN's median miss was 20%, which misses our bar of 15%, LAK's 20% and HSE06's 18%. r²SCAN's were 20 to 26% too small at three Ga, 43% at the one Zn, and up to 17% too large at three O. With semicore potentials, which we tried afterwards, its median miss was 18%. We found none at In or H, or in a film.", "series": "Quadrupole couplings: added H atoms in amorphous InGaZnO₄ (cooled at 270 K/ps)", "cell": {"name": "cell 6, site 118", "atoms_with_no_defect": "In24 Ga24 Zn24 O96", "side_Å": 12.91, "film's_density_g/cm³": 5.75}, "charge": "−1", "hydrogen_is": "H on metal", "atoms_within_4_Å_of_the_defect_or_described_below,_by_their_numbers_in_this_cell,_xyz_in_Å": "H 168: 0.00 0.00 0.00; In 17: -1.86 0.19 0.30; In 1: 1.34 -0.25 1.37; O 138: 2.37 0.17 -0.46; O 127: -0.85 -0.54 2.23; O 147: -1.74 0.03 -1.97; Zn 61: -0.54 -1.30 -2.49; O 118: -2.17 -2.05 0.25; O 166: -1.67 2.12 1.45; Ga 27: -1.15 -2.34 1.73; O 167: 1.35 1.58 2.50; O 82: 0.37 -2.89 -1.66; O 90: 0.61 -2.88 1.69; O 97: -1.00 3.03 -1.51; Zn 54: -0.06 3.16 2.00; Zn 70: 1.21 -3.55 -0.02; Ga 40: 3.34 -1.10 -1.40; O 111: 1.69 2.45 -2.51; O 120: 3.07 -2.44 -0.17; O 164: -3.92 0.28 -0.19; O 165: 3.00 -0.85 2.49", "about_this_form": ["This form came from a search for H on metal, which usually isn't the lowest at this charge: in r²SCAN a hydroxyl beside a metal–metal bond is often lower."], "nuclei": [{"nucleus": "²H of atom 168", "is": "an H on metal", "neighbours_(and_how_many_O_each_metal_has)": "In at 1.90 Å (5 O), In at 1.93 Å (4 O); nearest O at 2.42 and 2.45 Å", "C_Q_MHz": {"r²SCAN": 0.049, "LAK": 0.051, "HSE06": 0.05}, "η": {"r²SCAN": 0.36, "LAK": 0.35, "HSE06": 0.35}}, {"nucleus": "¹⁷O of atom 127", "is": "the most changed O within 4 Å", "neighbours_(and_how_many_O_each_metal_has)": "Ga at 1.89 Å (4 O), In at 2.15 Å (6 O), In at 2.30 Å (5 O), In at 2.37 Å (4 O)", "from_the_defect_Å": 2.45, "in_the_perfect_film": "Ga at 1.90 Å (4 O), In at 2.11 Å (5 O), In at 2.23 Å (6 O), In at 2.46 Å (6 O)", "moved_from_there_Å": 0.46, "in_the_perfect_film_in_r²SCAN": {"C_Q_MHz": 2.21, "η": 0.23}, "C_Q_MHz": {"r²SCAN": -1.65, "LAK": -1.56, "HSE06": -1.72}, "η": {"r²SCAN": 0.79, "LAK": 0.85, "HSE06": 0.75}}, {"nucleus": "¹¹⁵In of atom 17", "is": "the nearest metal to an H on metal", "neighbours": "O at 2.12, 2.25, 2.26, 2.28 and 2.30 Å; H at 1.90 Å; nearest metal Ga at 2.99 Å", "from_the_defect_Å": 1.9, "in_the_perfect_film": "O at 2.07, 2.11, 2.18, 2.22 and 2.32 Å; nearest metal Ga at 3.04 Å", "moved_from_there_Å": 0.18, "in_the_perfect_film_in_r²SCAN": {"C_Q_MHz": -283, "η": 0.7}, "C_Q_MHz": {"r²SCAN": -238, "LAK": -239, "HSE06": -251}, "η": {"r²SCAN": 0.65, "LAK": 0.64, "HSE06": 0.66}}], "other_atoms_within_4_Å": {"columns": "the atom (and its neighbours), its distance from the defect in Å, C_Q in MHz in the perfect film in r²SCAN, the same here in r²SCAN, LAK and HSE06, and η here in r²SCAN", "rows": ["In 1 (4 O and 1 H, was 6 O) 1.93 154 227 -225 239 0.99", "O 138 (In2Ga) 2.42 4.37 4.69 4.29 4.98 0.54", "O 147 (In3Zn) 2.63 2.39 -1.88 -1.81 -1.89 0.48", "Zn 61 (3 O) 2.86 48.5 47.5 48.4 48.3 0.68", "O 118 (In2Ga) 2.99 -4.88 5.53 5.15 5.79 0.85", "O 166 (InZn3) 3.06 -3.46 -3.31 -3.10 -3.45 0.98", "Ga 27 (4 O) 3.13 -24.5 -21.3 -21.3 -22.5 0.80", "O 167 (InGaZn2) 3.25 1.80 2.63 2.47 2.79 0.31", "O 82 (InZn3) 3.35 2.70 2.40 2.27 2.38 0.75", "O 90 (InGaZn, was In2GaZn) 3.40 2.10 2.63 2.52 2.75 0.24", "O 97 (InGaZn) 3.53 5.50 5.40 5.01 5.59 0.26", "Zn 54 (4 O) 3.74 -29.4 -32.7 -33.1 -34.5 0.50", "Zn 70 (4 O) 3.75 24.9 25.2 25.8 25.8 0.44", "Ga 40 (4 O) 3.79 31.4 35.8 35.9 36.9 0.24", "O 111 (InGaZn) 3.90 5.57 5.61 5.22 5.83 0.39", "O 120 (In2GaZn) 3.93 2.99 -2.90 -2.82 -2.96 0.94", "O 164 (In2Zn2) 3.94 -2.41 -2.57 -2.48 -2.69 0.79", "O 165 (In2Zn) 3.99 3.60 5.30 4.76 5.62 0.58"]}, "run_times": ["r²SCAN ground state, with core levels and field gradients, in VASP, 2 runs (168 to 169 atoms): 670 to 1,192 s each on 16 vCPUs (AMD EPYC, Intel Xeon).", "LAK ground state, with core levels and field gradients, in VASP (169 atoms): 699 s on 16 vCPUs (Intel Xeon).", "HSE06 ground state, with core levels and field gradients, in VASP (169 atoms): 3,083 s on 16 vCPUs (Intel Xeon)."]}